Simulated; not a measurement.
{"formula": "PbCeV2O8", "space_group": "I-4m2", "property": "effective masses", "method": {"name": "r²SCAN without spin–orbit coupling or phonons, as the bare bands' conductivity masses, averaged over each edge's carriers at 300 K", "program": "The DFT code and BoltzTraP2 26.3.1"}, "notes": ["A carrier's mass is the harmonic mean over directions.", "The distance to the next band is the least at one k-point, among the states within 0.1 eV of the edge.", "Spin–orbit coupling on its heavy atoms can change the masses markedly.", "Values are capped at 50 mₑ. A heavier mass is only rough, and the interpolation's noise can make it far too light.", "Coordinates of k are in the reciprocal axes of the conventional cell.", "The remaining notes are on the crystal's structure and ground state.", "With spin–orbit coupling a gap in r²SCAN is usually too narrow, so it needn't be nearer the real one than the gap without."], "caution": "Some of these results are doubtful; see the notes after them.", "values": {"electron_mass_mₑ": 31, "electron_masses_by_direction_mₑ": {"in the ab plane": "over 50", "along c": 16}, "electron_density_of_states_mass_mₑ": 47, "effective_density_of_conduction_states_at_300_K_per_cm3": 8e+21, "conduction_bottom_at": "zone-boundary point k = (0.5, 0.5, 0.5)", "distance_to_the_next_conduction_band_eV": 0.0, "hole_mass_mₑ": 1.3, "hole_masses_by_direction_mₑ": {"in the ab plane": 1.5, "along c": 0.97}, "hole_density_of_states_mass_mₑ": 2.0, "effective_density_of_valence_states_at_300_K_per_cm3": 6.9e+19, "valence_top_at": "zone-boundary point k = (0.5, 0.5, 0.5)", "distance_to_the_next_valence_band_eV": 1.23}, "structure": {"cell": {"a": 7.376, "c": 6.433}, "sites": [["Pb", "2a", 0, 0, 0], ["Ce", "2c", 0, 0.5, 0.25], ["V", "2b", 0, 0, 0.5], ["V", "2d", 0, 0.5, 0.75], ["O", "8i", 0.1876, 0, 0.6583], ["O", "8i", 0.3287, 0, 0.0709]], "relaxed_in": "r²SCAN", "starting_structure": "a calculated one, made by putting other elements into a structure from the Materials Project or the Crystallography Open Database and relaxing it with the learned potential PET-OMat"}, "ground_state": {"method": "r²SCAN", "program": "dft", "energy_above_hull_meV_per_atom": 0, "magnetic_order": "none"}, "notes_on_the_results": {"notes": ["Electrons, whose edge lies at the zone-boundary point k = (0.5, 0.5, 0.5): 57 mₑ in the ab plane and 16.0 along c, with a harmonic mean of 30.8. Their density-of-states mass, with all bands and valleys, is 46.7 mₑ. At the edge's own wavevector, the next band lies 0.06 eV higher. Among the states within 0.1 eV of the edge, that vertical distance falls to zero.", "HSE06 puts the conduction bottom at zone-boundary point k = (0.5, 0.5, 0), so the electrons' masses may differ from these.", "With spin–orbit coupling the conduction bottom is at Γ, so the electrons' masses may differ from these.", "The gap of these bands, 0.81 eV, is well under HSE06's with spin–orbit coupling, 1.52, so their edges may be other states than the real ones, or have other shapes.", "The conduction band may be cerium's 4f, which r²SCAN misplaces.", "The remaining notes are on the crystal's structure and ground state.", "At its size, the gap in r²SCAN is typically 20 to 40% too narrow, by our tests, and can be under half the real one."], "on_the_method": {"known_error": "We have no test on bands as narrow as its electrons', whose masses depend strongly on the functional, and whose real carriers often hop as small polarons."}}, "run_times": {"this_property": ["r²SCAN single point with band energies (12 atoms, 5×5×5 k-mesh, bands at 40 k-points): 10 s on 4 vCPUs (AMD EPYC).", "r²SCAN single point with band energies, 4 runs (12 atoms, 5×5×5 k-mesh): from 10 s (bands at 106 k-points) to 34 s (bands at 320 k-points) on 16 vCPUs, summing to 73 s.", "BoltzTraP2, band interpolation and Boltzmann transport (12 atoms, 8 bands, 272 irreducible k-points): 10 s on 4 vCPUs (AMD EPYC).", "Together these used 21 vCPU-minutes."]}}